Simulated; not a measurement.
{"formula": "NaFeO2", "space_group": "R-3m", "property": "refractive index and optical absorption", "method": {"name": "r²SCAN+U by independent particles, moved to HSE06's gap, without excitons, local fields, phonons or spin–orbit coupling", "program": "dft", "known_error": "We have no test on magnets, and in our tests on 54 other crystals with direct gaps over 1.2 eV, it missed the refractive index measured below the gap by 3% on average."}, "notes": ["In a magnet one shift for all transitions is crude, and those within an ion's own shell, which colour many such crystals, are missing.", "The onsets share the error of HSE06's gap. In our tests on 44 magnetic insulators of 3d metals, HSE06 missed the measured gap, mostly an edge of absorption, by 0.7 eV on average, and was usually too wide.", "The remaining notes are on the crystal's structure and ground state.", "In our tests on oxides, the gap in r²SCAN with a U missed measured ones by 0.5 eV on average, and was about as often too wide as too narrow.", "r²SCAN+U can choose the wrong magnetic order, or give one to a crystal that really has none."], "values": {"refractive_index_at_long_wavelengths": 1.99, "electronic_permittivity": 3.97, "refractive_index_at_589_nm": 2.07, "refractive_index_at_589_nm_by_polarisation": {"across c": 2.14, "along c": 1.91}, "birefringence_at_long_wavelengths": 0.187, "birefringence_at_589_nm": 0.227, "abbe_number": 17, "onset_of_direct_absorption_at_1_per_μm_eV": 3.82, "onset_above_band_gap_eV": 0.93, "onset_of_direct_absorption_at_10_per_μm_eV": 3.9, "direct_absorption_at_589_nm_per_μm": 0, "efficiency_of_an_ideal_solar_cell_0.5_μm_thick_by_direct_absorption_percent": 0.3}, "structure": {"cell": {"a": 3.029, "c": 16.04}, "sites": [["Na", "3a", 0, 0, 0], ["Fe", "3b", 0, 0, 0.5], ["O", "6c", 0, 0, 0.2344]], "relaxed_in": "r²SCAN+U (U = 2.5 eV on Fe)", "starting_structure": "a calculated one from the Materials Project"}, "ground_state": {"method": "r²SCAN+U", "program": "dft", "energy_above_hull_meV_per_atom": 0, "magnetic_order": "antiferromagnetic"}, "notes_on_the_results": {"notes": ["Every transition is moved up by 0.97 eV, which makes the least direct gap 3.04 eV, as in HSE06. The band gap in HSE06 is 2.89 eV, and without phonons nothing is absorbed between the two.", "The transition across r²SCAN+U's least direct gap is forbidden or nearly so: its Kane energy 2|p|²/m is under 0.01 eV. The first transition at that point whose mean Kane energy is 1 eV or more lies 1.79 eV higher.", "Direct absorption that is under 1 per μm, but can still matter in a thick piece, begins at the least direct gap of 3.04 eV.", "Some polarisation reaches 1 per μm at 3.81 eV, and at 3.95 eV all of them do, a spread of 0.14 eV. By axis, it is first reached at 3.81 eV across c and 3.95 eV along c.", "Up to 10 eV, the mean ε₂, smoothed by 0.1 eV, has peaks of 4.0 at 4.8 eV, 5.6 at 5.8 eV, 5.0 at 6.6 eV and 3.3 at 8.6 eV.", "Sunlight (AM1.5G) offers 2.5 mA/cm² above the band gap of 2.89 eV, of which a film 500 nm thick on a mirror, with no reflection at its front, absorbs 0.1 by direct transitions. With only the radiative loss of a perfect absorber with that gap, a film's efficiency would be 0.3%."]}, "run_times": {"this_property": ["HSE06 single point with band energies (8 atoms, 100 k-points, bands at 3 k-points, spin-polarised): 13 s on 16 vCPUs (Intel Xeon).", "r²SCAN+U single point with independent-particle optics (8 atoms, 800 k-points, 68 bands, k·p interpolation between the k-points, spin-polarised): 94 s on 4 vCPUs (AMD EPYC).", "r²SCAN+U single point with independent-particle optics (8 atoms, 800 k-points, 1 k-point for the optics, 22 empty bands, spin-polarised): 30 s on 4 vCPUs (AMD EPYC).", "Together these used 12 vCPU-minutes."]}}